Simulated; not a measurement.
{"material": "amorphous Ba₀.₈Ti₀.₂O₁.₂ on GaN", "family": "amorphous insulators on GaN and silicon carbide", "design": {"channel": "GaN", "host": "Ba", "guest": "Ti", "share": 0.2, "nitrogen": 0}, "what": "one periodic stack of amorphous Ba₀.₈Ti₀.₂O₁.₂ and GaN(0001), with two interfaces", "formula": "Ba36Ga120Ti9H18N120O63", "method": "Quenched from the melt with the learned potential PET-MAD, and partly relaxed in r²SCAN with the channel's inner planes held. The barriers use this stack's line-up, HSE06 edges for the channel, and dielectric-dependent PBE0 edges for the vibrating glass. The channel is two mirrored halves, whose backs are capped with hydrogen and face each other across a gap.", "check_against_measurements": {"summary": "Barriers for holes were compared with 18 photoemission values from three groups, mostly of simple oxides on GaN. A change of insulator within one group's values was 0.63 eV off, against 1.03 eV for predicting no change, but among the metal oxides alone it was hardly better than predicting no change. Barriers for electrons failed the same check (1.6 eV off, no better than no change), and oxynitrides, the interface's own dipole and the other properties are unchecked.", "properties": {"barrier for holes": {"bar": "missed, with an error in a change of 0.63 eV, where 0.5 was allowed and predicting no change gives 1.03", "least_change_taken_as_resolved": "0.65 eV"}}, "failed": {"barrier for electrons": "an error in a change of 1.63 eV, against a bar of 0.50 and 1.60 for predicting no change"}}, "known_limit": "Against 12 measured cases on GaN and SiC, ten of this method's conduction edges were within about 0.8 eV, as often high as low. MgO's was about 3 eV too low, and that of an oxide of Al and Ti 1.5 eV too high. So a change in the barrier for electrons between insulators was no better than predicting none.", "caveats": ["By our own rule, a cell is partly crystallised if its cations' strongest Bragg peak is over half a perfect crystal's. Glassy ones have 0.15 to 0.4 of it, and some lie between.", "The hybrid's gaps of these glasses can miss those of real films by about 2 eV either way. Silica's is 9.9 eV against a measured 8.9 (Afanas'ev and Stesmans, 2000), and MgO's barriers on GaN are 2.3 eV for holes and 0.1 for electrons, against a measured 1.2 and 2.8 (Supardan and colleagues, 2019)."], "quench_ps": 13.8, "partly_crystallised": false, "strongest_bragg_peak_of_the_cations": 0.275, "barriers_ev": {"electrons": 1.061, "holes": 0.432}, "r2scan_gap_at_one_k_point_ev": 1.061, "largest_force_left_ev_angstrom": 0.413, "structure_from_learned_potential": {"lattice_angstrom": [[9.567, 5.524, 0.0], [-9.567, 5.524, 0.0], [0.0, 0.0, 54.305]], "sites_fractional": [["Ga", 0.9939, 0.4966, 0.5193], ["Ga", 0.1687, 0.8488, 0.5162], ["Ga", 0.0053, 0.9997, 0.5098], ["Ga", 0.1767, 0.3374, 0.5198], ["Ga", 0.3328, 0.6799, 0.5203], ["Ga", 0.3412, 0.1553, 0.5137], ["Ga", 0.5034, 0.4959, 0.5176], ["Ga", 0.6622, 0.8284, 0.5177], ["Ga", 0.5054, 0.0157, 0.512], ["Ga", 0.6476, 0.3135, 0.5149], ["Ga", 0.8321, 0.6666, 0.5189], ["Ga", 0.8411, 0.1656, 0.5197], ["N", 0.1603, 0.6704, 0.507], ["N", 0.3347, 0.9947, 0.501], ["N", 0.1747, 0.1684, 0.5054], ["N", 0.3379, 0.5094, 0.5073], ["N", 0.5011, 0.8409, 0.5055], ["N", 0.4937, 0.33, 0.5026], ["N", 0.6671, 0.6652, 0.5053], ["N", 0.8353, 0.9979, 0.5056], ["N", 0.6824, 0.1687, 0.5032], ["N", 0.8223, 0.4914, 0.507], ["N", 0.9957, 0.8287, 0.5035], ["N", 0.0064, 0.3338, 0.5069], ["Ga", 0.1661, 0.6666, 0.4702], ["Ga", 0.3327, 0.9989, 0.4664], ["Ga", 0.1695, 0.1698, 0.4683], ["Ga", 0.3343, 0.502, 0.4704], ["Ga", 0.4993, 0.8326, 0.4692], ["Ga", 0.5, 0.3343, 0.4676], ["Ga", 0.6671, 0.6662, 0.4695], ["Ga", 0.831, 0.9999, 0.4688], ["Ga", 0.67, 0.1678, 0.4678], ["Ga", 0.8325, 0.4993, 0.47], ["Ga", 0.999, 0.8303, 0.4678], ["Ga", 0.0008, 0.3335, 0.4703], ["N", 0.0, 0.5, 0.4571], ["N", 0.1667, 0.8333, 0.4571], ["N", 0.0, 0.0, 0.4571], ["N", 0.1667, 0.3333, 0.4571], ["N", 0.3333, 0.6667, 0.4571], ["N", 0.3333, 0.1667, 0.4571], ["N", 0.5, 0.5, 0.4571], ["N", 0.6667, 0.8333, 0.4571], ["N", 0.5, 0.0, 0.4571], ["N", 0.6667, 0.3333, 0.4571], ["N", 0.8333, 0.6667, 0.4571], ["N", 0.8333, 0.1667, 0.4571], ["Ga", 0.0, 0.5, 0.421], ["Ga", 0.1667, 0.8333, 0.421], ["Ga", 0.0, 0.0, 0.421], ["Ga", 0.1667, 0.3333, 0.421], ["Ga", 0.3333, 0.6667, 0.421], ["Ga", 0.3333, 0.1667, 0.421], ["Ga", 0.5, 0.5, 0.421], ["Ga", 0.6667, 0.8333, 0.421], ["Ga", 0.5, 0.0, 0.421], ["Ga", 0.6667, 0.3333, 0.421], ["Ga", 0.8333, 0.6667, 0.421], ["Ga", 0.8333, 0.1667, 0.421], ["N", 0.1667, 0.6667, 0.4092], ["N", 0.3333, 1.0, 0.4092], ["N", 0.1667, 0.1667, 0.4092], ["N", 0.3333, 0.5, 0.4092], ["N", 0.5, 0.8333, 0.4092], ["N", 0.5, 0.3333, 0.4092], ["N", 0.6667, 0.6667, 0.4092], ["N", 0.8333, 1.0, 0.4092], ["N", 0.6667, 0.1667, 0.4092], ["N", 0.8333, 0.5, 0.4092], ["N", 0.0, 0.8333, 0.4092], ["N", 1.0, 0.3333, 0.4092], ["Ga", 0.1667, 0.6667, 0.3732], ["Ga", 0.3333, 1.0, 0.3732], ["Ga", 0.1667, 0.1667, 0.3732], ["Ga", 0.3333, 0.5, 0.3732], ["Ga", 0.5, 0.8333, 0.3732], ["Ga", 0.5, 0.3333, 0.3732], ["Ga", 0.6667, 0.6667, 0.3732], ["Ga", 0.8333, 1.0, 0.3732], ["Ga", 0.6667, 0.1667, 0.3732], ["Ga", 0.8333, 0.5, 0.3732], ["Ga", 0.0, 0.8333, 0.3732], ["Ga", 1.0, 0.3333, 0.3732], ["N", 0.0, 0.5, 0.3614], ["N", 0.1667, 0.8333, 0.3614], ["N", 0.0, 0.0, 0.3614], ["N", 0.1667, 0.3333, 0.3614], ["N", 0.3333, 0.6667, 0.3614], ["N", 0.3333, 0.1667, 0.3614], ["N", 0.5, 0.5, 0.3614], ["N", 0.6667, 0.8333, 0.3614], ["N", 0.5, 0.0, 0.3614], ["N", 0.6667, 0.3333, 0.3614], ["N", 0.8333, 0.6667, 0.3614], ["N", 0.8333, 0.1667, 0.3614], ["Ga", 0.0, 0.5, 0.3254], ["Ga", 0.1667, 0.8333, 0.3254], ["Ga", 0.0, 0.0, 0.3254], ["Ga", 0.1667, 0.3333, 0.3254], ["Ga", 0.3333, 0.6667, 0.3254], ["Ga", 0.3333, 0.1667, 0.3254], ["Ga", 0.5, 0.5, 0.3254], ["Ga", 0.6667, 0.8333, 0.3254], ["Ga", 0.5, 0.0, 0.3254], ["Ga", 0.6667, 0.3333, 0.3254], ["Ga", 0.8333, 0.6667, 0.3254], ["Ga", 0.8333, 0.1667, 0.3254], ["N", 0.1667, 0.6667, 0.3136], ["N", 0.3333, 1.0, 0.3136], ["N", 0.1667, 0.1667, 0.3136], ["N", 0.3333, 0.5, 0.3136], ["N", 0.5, 0.8333, 0.3136], ["N", 0.5, 0.3333, 0.3136], ["N", 0.6667, 0.6667, 0.3136], ["N", 0.8333, 1.0, 0.3136], ["N", 0.6667, 0.1667, 0.3136], ["N", 0.8333, 0.5, 0.3136], ["N", 0.0, 0.8333, 0.3136], ["N", 1.0, 0.3333, 0.3136], ["H", 0.3333, 1.0, 0.2948], ["H", 0.1667, 0.1667, 0.2948], ["H", 0.3333, 0.5, 0.2948], ["H", 0.5, 0.8333, 0.2948], ["H", 0.6667, 0.6667, 0.2948], ["H", 0.6667, 0.1667, 0.2948], ["H", 0.8333, 0.5, 0.2948], ["H", 0.0, 0.8333, 0.2948], ["H", 1.0, 0.3333, 0.2948], ["Ga", 0.9957, 0.497, 0.0], ["Ga", 0.1693, 0.8318, 0.9996], ["Ga", 0.0083, 0.0013, 0.9961], ["Ga", 0.1617, 0.3327, 0.0004], ["Ga", 0.3332, 0.6655, 0.0091], ["Ga", 0.3391, 0.1646, 0.0007], ["Ga", 0.4931, 0.4946, 0.9988], ["Ga", 0.672, 0.8337, 0.0007], ["Ga", 0.4968, 0.9986, 0.001], ["Ga", 0.6687, 0.3363, 0.9999], ["Ga", 0.8328, 0.6668, 0.9987], ["Ga", 0.8299, 0.1597, 0.0004], ["N", 0.1631, 0.6613, 0.0128], ["N", 0.3324, 0.9962, 0.0129], ["N", 0.1716, 0.1697, 0.0108], ["N", 0.3291, 0.4961, 0.0128], ["N", 0.5021, 0.8339, 0.0124], ["N", 0.502, 0.3353, 0.0121], ["N", 0.662, 0.6623, 0.0113], ["N", 0.8404, 0.999, 0.0114], ["N", 0.6655, 0.1653, 0.0118], ["N", 0.8336, 0.5016, 0.0117], ["N", 0.002, 0.8333, 0.0109], ["N", 0.9943, 0.3295, 0.0121], ["Ga", 0.1632, 0.6661, 0.0489], ["Ga", 0.3328, 0.9994, 0.0482], ["Ga", 0.1666, 0.1659, 0.0471], ["Ga", 0.3331, 0.4964, 0.0489], ["Ga", 0.5032, 0.8362, 0.049], ["Ga", 0.5006, 0.3337, 0.0477], ["Ga", 0.6663, 0.6655, 0.0472], ["Ga", 0.836, 0.0005, 0.0474], ["Ga", 0.6673, 0.1675, 0.0477], ["Ga", 0.8331, 0.5006, 0.0476], ["Ga", 0.9998, 0.8339, 0.0468], ["Ga", 0.9992, 0.3329, 0.0478], ["N", 0.0, 0.5, 0.0596], ["N", 0.1667, 0.8333, 0.0596], ["N", 0.0, 0.0, 0.0596], ["N", 0.1667, 0.3333, 0.0596], ["N", 0.3333, 0.6667, 0.0596], ["N", 0.3333, 0.1667, 0.0596], ["N", 0.5, 0.5, 0.0596], ["N", 0.6667, 0.8333, 0.0596], ["N", 0.5, 0.0, 0.0596], ["N", 0.6667, 0.3333, 0.0596], ["N", 0.8333, 0.6667, 0.0596], ["N", 0.8333, 0.1667, 0.0596], ["Ga", 0.0, 0.5, 0.0957], ["Ga", 0.1667, 0.8333, 0.0957], ["Ga", 0.0, 0.0, 0.0957], ["Ga", 0.1667, 0.3333, 0.0957], ["Ga", 0.3333, 0.6667, 0.0957], ["Ga", 0.3333, 0.1667, 0.0957], ["Ga", 0.5, 0.5, 0.0957], ["Ga", 0.6667, 0.8333, 0.0957], ["Ga", 0.5, 0.0, 0.0957], ["Ga", 0.6667, 0.3333, 0.0957], ["Ga", 0.8333, 0.6667, 0.0957], ["Ga", 0.8333, 0.1667, 0.0957], ["N", 0.1667, 0.6667, 0.1074], ["N", 0.3333, 1.0, 0.1074], ["N", 0.1667, 0.1667, 0.1074], ["N", 0.3333, 0.5, 0.1074], ["N", 0.5, 0.8333, 0.1074], ["N", 0.5, 0.3333, 0.1074], ["N", 0.6667, 0.6667, 0.1074], ["N", 0.8333, 1.0, 0.1074], ["N", 0.6667, 0.1667, 0.1074], ["N", 0.8333, 0.5, 0.1074], ["N", 0.0, 0.8333, 0.1074], ["N", 1.0, 0.3333, 0.1074], ["Ga", 0.1667, 0.6667, 0.1435], ["Ga", 0.3333, 1.0, 0.1435], ["Ga", 0.1667, 0.1667, 0.1435], ["Ga", 0.3333, 0.5, 0.1435], ["Ga", 0.5, 0.8333, 0.1435], ["Ga", 0.5, 0.3333, 0.1435], ["Ga", 0.6667, 0.6667, 0.1435], ["Ga", 0.8333, 1.0, 0.1435], ["Ga", 0.6667, 0.1667, 0.1435], ["Ga", 0.8333, 0.5, 0.1435], ["Ga", 0.0, 0.8333, 0.1435], ["Ga", 1.0, 0.3333, 0.1435], ["N", 0.0, 0.5, 0.1553], ["N", 0.1667, 0.8333, 0.1553], ["N", 0.0, 0.0, 0.1553], ["N", 0.1667, 0.3333, 0.1553], ["N", 0.3333, 0.6667, 0.1553], ["N", 0.3333, 0.1667, 0.1553], ["N", 0.5, 0.5, 0.1553], ["N", 0.6667, 0.8333, 0.1553], ["N", 0.5, 0.0, 0.1553], ["N", 0.6667, 0.3333, 0.1553], ["N", 0.8333, 0.6667, 0.1553], ["N", 0.8333, 0.1667, 0.1553], ["Ga", 0.0, 0.5, 0.1913], ["Ga", 0.1667, 0.8333, 0.1913], ["Ga", 0.0, 0.0, 0.1913], ["Ga", 0.1667, 0.3333, 0.1913], ["Ga", 0.3333, 0.6667, 0.1913], ["Ga", 0.3333, 0.1667, 0.1913], ["Ga", 0.5, 0.5, 0.1913], ["Ga", 0.6667, 0.8333, 0.1913], ["Ga", 0.5, 0.0, 0.1913], ["Ga", 0.6667, 0.3333, 0.1913], ["Ga", 0.8333, 0.6667, 0.1913], ["Ga", 0.8333, 0.1667, 0.1913], ["N", 0.1667, 0.6667, 0.2031], ["N", 0.3333, 1.0, 0.2031], ["N", 0.1667, 0.1667, 0.2031], ["N", 0.3333, 0.5, 0.2031], ["N", 0.5, 0.8333, 0.2031], ["N", 0.5, 0.3333, 0.2031], ["N", 0.6667, 0.6667, 0.2031], ["N", 0.8333, 1.0, 0.2031], ["N", 0.6667, 0.1667, 0.2031], ["N", 0.8333, 0.5, 0.2031], ["N", 0.0, 0.8333, 0.2031], ["N", 1.0, 0.3333, 0.2031], ["H", 0.3333, 1.0, 0.2219], ["H", 0.1667, 0.1667, 0.2219], ["H", 0.3333, 0.5, 0.2219], ["H", 0.5, 0.8333, 0.2219], ["H", 0.6667, 0.6667, 0.2219], ["H", 0.6667, 0.1667, 0.2219], ["H", 0.8333, 0.5, 0.2219], ["H", 0.0, 0.8333, 0.2219], ["H", 1.0, 0.3333, 0.2219], ["O", 0.6512, 0.5102, 0.6779], ["Ti", 0.9717, 0.322, 0.9523], ["Ti", 0.6942, 0.9842, 0.7854], ["Ba", 0.3432, 0.8552, 0.7572], ["Ba", 0.731, 0.4575, 0.573], ["Ba", 0.5733, 0.9913, 0.5683], ["O", 0.0096, 0.2661, 0.6538], ["O", 0.0689, 0.7254, 0.7472], ["Ba", 0.4963, 0.0787, 0.8227], ["Ba", 0.5872, 0.3198, 0.7744], ["Ba", 0.805, 0.0424, 0.6298], ["O", 0.7221, 0.1936, 0.6704], ["O", 0.6694, 0.3365, 0.9658], ["O", 0.7677, 0.892, 0.6644], ["O", 0.867, 0.6955, 0.5522], ["Ti", 0.4885, 0.4014, 0.6938], ["O", 0.8482, 0.981, 0.7754], ["O", 0.5225, 0.4536, 0.5494], ["O", 0.4801, 0.5138, 0.7203], ["Ba", 0.4237, 0.7894, 0.6261], ["Ba", 0.7036, 0.7219, 0.7577], ["O", 0.3819, 0.1564, 0.9682], ["O", 0.4753, 0.3665, 0.6056], ["Ba", 0.2315, 0.5177, 0.6944], ["Ba", 0.1581, 0.5397, 0.8786], ["Ba", 0.8879, 0.6259, 0.7043], ["O", 0.5972, 0.0611, 0.612], ["O", 0.6514, 0.1286, 0.929], ["O", 0.3339, 0.7218, 0.5531], ["O", 0.2523, 0.5256, 0.7478], ["O", 0.5093, 0.9997, 0.9665], ["O", 0.6969, 0.0095, 0.8191], ["Ba", 0.7444, 0.2701, 0.8885], ["Ba", 0.2516, 0.2356, 0.942], ["Ba", 0.1398, 0.0913, 0.7791], ["O", 0.1928, 0.9563, 0.5448], ["O", 0.8407, 0.5195, 0.6152], ["O", 0.3541, 0.7389, 0.6702], ["Ba", 0.0281, 0.3432, 0.5789], ["Ba", 0.9888, 0.2905, 0.7535], ["O", 0.8238, 0.6719, 0.9655], ["O", 0.5646, 0.0426, 0.8684], ["O", 0.6986, 0.1379, 0.772], ["O", 0.9827, 0.4748, 0.6824], ["O", 0.9319, 0.4235, 0.8575], ["Ba", 0.5893, 0.258, 0.6344], ["Ti", 0.5392, 0.1906, 0.9492], ["O", 0.3604, 0.0685, 0.7846], ["O", 0.4784, 0.2425, 0.7044], ["Ba", 0.2641, 0.6531, 0.9473], ["O", 0.4449, 0.4815, 0.9662], ["O", 0.192, 0.7237, 0.9103], ["O", 0.5378, 0.8169, 0.7792], ["Ti", 0.1516, 0.9448, 0.6336], ["Ba", 0.9033, 0.2706, 0.8186], ["O", 0.837, 0.4375, 0.7447], ["Ba", 0.4563, 0.5969, 0.5765], ["O", 0.2344, 0.5283, 0.6111], ["O", 0.0523, 0.0179, 0.9635], ["O", 0.923, 0.212, 0.7067], ["Ba", 0.337, 0.2104, 0.5706], ["Ba", 0.5939, 0.7929, 0.6967], ["Ti", 0.947, 0.5802, 0.7658], ["O", 0.4746, 0.2283, 0.9215], ["Ba", 0.9818, 0.0109, 0.6909], ["O", 0.6678, 0.7917, 0.6065], ["O", 0.5143, 0.1668, 0.5388], ["O", 0.6684, 0.3262, 0.8185], ["Ba", 0.3344, 0.9508, 0.6842], ["Ba", 0.2572, 0.3134, 0.6326], ["Ti", 0.6381, 0.9788, 0.9479], ["O", 0.8269, 0.1522, 0.9655], ["O", 0.3425, 0.3819, 0.676], ["O", 0.1967, 0.807, 0.9677], ["Ba", 0.5809, 0.8348, 0.8537], ["O", 0.1356, 0.3445, 0.9665], ["O", 0.003, 0.3403, 0.9204], ["O", 0.5421, 0.8437, 0.9253], ["O", 0.4456, 0.4596, 0.7739], ["O", 0.1935, 0.3176, 0.553], ["O", 0.112, 0.2879, 0.7985], ["O", 0.8278, 0.1407, 0.5533], ["Ba", 0.6294, 0.6419, 0.9411], ["O", 0.9762, 0.4889, 0.553], ["O", 0.8222, 0.8098, 0.7171], ["O", 0.4792, 0.933, 0.7187], ["Ba", 0.0582, 0.5752, 0.6369], ["O", 0.31, 0.0899, 0.6458], ["Ba", 0.4057, 0.9601, 0.9032], ["Ba", 0.7481, 0.6721, 0.6372], ["Ba", 0.0307, 0.8069, 0.9399], ["Ti", 0.3466, 0.4314, 0.7461], ["O", 0.8231, 0.614, 0.7825], ["Ba", 0.6621, 0.1808, 0.7193], ["Ti", 0.9055, 0.2853, 0.6776], ["O", 0.6684, 0.8544, 0.9674], ["O", 0.0588, 0.0161, 0.6158], ["O", 0.2003, 0.8317, 0.6166], ["O", 0.0582, 0.8409, 0.6616], ["O", 0.3474, 0.6636, 0.846], ["O", 0.2084, 0.2538, 0.7421], ["Ba", 0.2875, 0.5456, 0.8006], ["Ba", 0.1255, 0.7363, 0.5717], ["O", 0.0182, 0.5206, 0.791], ["Ba", 0.8683, 0.8995, 0.5726], ["Ba", 0.8544, 0.5531, 0.8267], ["O", 0.6469, 0.8169, 0.5509], ["O", 0.9938, 0.4844, 0.9658]]}, "structure_after_r2scan": {"lattice_angstrom": [[9.567, 5.524, 0.0], [-9.567, 5.524, 0.0], [0.0, 0.0, 54.305]], "sites_fractional": [["Ga", 0.9911, 0.4972, 0.5191], ["Ga", 0.1689, 0.8504, 0.5146], ["Ga", 0.0072, 0.0002, 0.5113], ["Ga", 0.1753, 0.338, 0.5193], ["Ga", 0.3321, 0.6818, 0.5195], ["Ga", 0.3303, 0.1461, 0.5161], ["Ga", 0.5015, 0.4954, 0.5178], ["Ga", 0.6615, 0.828, 0.5176], ["Ga", 0.5056, 0.0156, 0.5126], ["Ga", 0.6443, 0.3113, 0.5155], ["Ga", 0.8318, 0.6686, 0.5188], ["Ga", 0.8396, 0.1654, 0.5195], ["N", 0.1584, 0.6707, 0.5067], ["N", 0.3372, 0.9958, 0.5008], ["N", 0.1721, 0.1701, 0.5049], ["N", 0.3372, 0.5109, 0.5071], ["N", 0.5015, 0.8415, 0.5052], ["N", 0.488, 0.3253, 0.5037], ["N", 0.6659, 0.6646, 0.5052], ["N", 0.8358, 0.9975, 0.5059], ["N", 0.6812, 0.1689, 0.5032], ["N", 0.8195, 0.4915, 0.5071], ["N", 0.9951, 0.8291, 0.5032], ["N", 0.0047, 0.3352, 0.5069], ["Ga", 0.1657, 0.6666, 0.47], ["Ga", 0.3336, 0.9999, 0.4664], ["Ga", 0.1692, 0.1696, 0.4687], ["Ga", 0.3343, 0.5021, 0.4705], ["Ga", 0.4996, 0.8334, 0.4693], ["Ga", 0.4985, 0.3332, 0.4686], ["Ga", 0.6668, 0.666, 0.4696], ["Ga", 0.8319, 0.9999, 0.4692], ["Ga", 0.6697, 0.1678, 0.468], ["Ga", 0.8315, 0.4991, 0.4702], ["Ga", 0.9985, 0.8311, 0.4678], ["Ga", 0.0008, 0.3336, 0.4704], ["N", 0.0, 0.5, 0.4571], ["N", 0.1667, 0.8333, 0.4571], ["N", 0.0, 0.0, 0.4571], ["N", 0.1667, 0.3333, 0.4571], ["N", 0.3333, 0.6667, 0.4571], ["N", 0.3333, 0.1667, 0.4571], ["N", 0.5, 0.5, 0.4571], ["N", 0.6667, 0.8333, 0.4571], ["N", 0.5, 0.0, 0.4571], ["N", 0.6667, 0.3333, 0.4571], ["N", 0.8333, 0.6667, 0.4571], ["N", 0.8333, 0.1667, 0.4571], ["Ga", 0.0, 0.5, 0.421], ["Ga", 0.1667, 0.8333, 0.421], ["Ga", 0.0, 0.0, 0.421], ["Ga", 0.1667, 0.3333, 0.421], ["Ga", 0.3333, 0.6667, 0.421], ["Ga", 0.3333, 0.1667, 0.421], ["Ga", 0.5, 0.5, 0.421], ["Ga", 0.6667, 0.8333, 0.421], ["Ga", 0.5, 0.0, 0.421], ["Ga", 0.6667, 0.3333, 0.421], ["Ga", 0.8333, 0.6667, 0.421], ["Ga", 0.8333, 0.1667, 0.421], ["N", 0.1667, 0.6667, 0.4092], ["N", 0.3333, 1.0, 0.4092], ["N", 0.1667, 0.1667, 0.4092], ["N", 0.3333, 0.5, 0.4092], ["N", 0.5, 0.8333, 0.4092], ["N", 0.5, 0.3333, 0.4092], ["N", 0.6667, 0.6667, 0.4092], ["N", 0.8333, 1.0, 0.4092], ["N", 0.6667, 0.1667, 0.4092], ["N", 0.8333, 0.5, 0.4092], ["N", 0.0, 0.8333, 0.4092], ["N", 1.0, 0.3333, 0.4092], ["Ga", 0.1667, 0.6667, 0.3732], ["Ga", 0.3333, 1.0, 0.3732], ["Ga", 0.1667, 0.1667, 0.3732], ["Ga", 0.3333, 0.5, 0.3732], ["Ga", 0.5, 0.8333, 0.3732], ["Ga", 0.5, 0.3333, 0.3732], ["Ga", 0.6667, 0.6667, 0.3732], ["Ga", 0.8333, 1.0, 0.3732], ["Ga", 0.6667, 0.1667, 0.3732], ["Ga", 0.8333, 0.5, 0.3732], ["Ga", 0.0, 0.8333, 0.3732], ["Ga", 1.0, 0.3333, 0.3732], ["N", 0.0, 0.5, 0.3614], ["N", 0.1667, 0.8333, 0.3614], ["N", 0.0, 0.0, 0.3614], ["N", 0.1667, 0.3333, 0.3614], ["N", 0.3333, 0.6667, 0.3614], ["N", 0.3333, 0.1667, 0.3614], ["N", 0.5, 0.5, 0.3614], ["N", 0.6667, 0.8333, 0.3614], ["N", 0.5, 0.0, 0.3614], ["N", 0.6667, 0.3333, 0.3614], ["N", 0.8333, 0.6667, 0.3614], ["N", 0.8333, 0.1667, 0.3614], ["Ga", 0.0, 0.5, 0.3254], ["Ga", 0.1667, 0.8333, 0.3254], ["Ga", 0.0, 0.0, 0.3254], ["Ga", 0.1667, 0.3333, 0.3254], ["Ga", 0.3333, 0.6667, 0.3254], ["Ga", 0.3333, 0.1667, 0.3254], ["Ga", 0.5, 0.5, 0.3254], ["Ga", 0.6667, 0.8333, 0.3254], ["Ga", 0.5, 0.0, 0.3254], ["Ga", 0.6667, 0.3333, 0.3254], ["Ga", 0.8333, 0.6667, 0.3254], ["Ga", 0.8333, 0.1667, 0.3254], ["N", 0.1667, 0.6667, 0.3136], ["N", 0.3333, 1.0, 0.3136], ["N", 0.1667, 0.1667, 0.3136], ["N", 0.3333, 0.5, 0.3136], ["N", 0.5, 0.8333, 0.3136], ["N", 0.5, 0.3333, 0.3136], ["N", 0.6667, 0.6667, 0.3136], ["N", 0.8333, 1.0, 0.3136], ["N", 0.6667, 0.1667, 0.3136], ["N", 0.8333, 0.5, 0.3136], ["N", 0.0, 0.8333, 0.3136], ["N", 1.0, 0.3333, 0.3136], ["H", 0.3333, 1.0, 0.2948], ["H", 0.1667, 0.1667, 0.2948], ["H", 0.3333, 0.5, 0.2948], ["H", 0.5, 0.8333, 0.2948], ["H", 0.6667, 0.6667, 0.2948], ["H", 0.6667, 0.1667, 0.2948], ["H", 0.8333, 0.5, 0.2948], ["H", 0.0, 0.8333, 0.2948], ["H", 1.0, 0.3333, 0.2948], ["Ga", 0.9958, 0.4984, 0.9998], ["Ga", 0.1695, 0.8329, 0.9998], ["Ga", 0.0083, 0.0028, 0.9959], ["Ga", 0.1621, 0.3337, 0.0005], ["Ga", 0.3335, 0.6662, 0.0089], ["Ga", 0.3388, 0.1654, 0.0007], ["Ga", 0.4938, 0.4964, 0.9982], ["Ga", 0.6722, 0.8353, 0.0007], ["Ga", 0.497, 0.9999, 0.0009], ["Ga", 0.6679, 0.3371, 0.9995], ["Ga", 0.8332, 0.6683, 0.998], ["Ga", 0.8303, 0.161, 0.0003], ["N", 0.1632, 0.662, 0.0128], ["N", 0.333, 0.9975, 0.0129], ["N", 0.1716, 0.1706, 0.0108], ["N", 0.33, 0.4971, 0.0127], ["N", 0.5021, 0.8352, 0.0124], ["N", 0.5022, 0.3365, 0.0119], ["N", 0.6628, 0.6637, 0.011], ["N", 0.8407, 0.0007, 0.0114], ["N", 0.6658, 0.1667, 0.0116], ["N", 0.8333, 0.5024, 0.0114], ["N", 0.0021, 0.8346, 0.0107], ["N", 0.9946, 0.331, 0.012], ["Ga", 0.1632, 0.6661, 0.0488], ["Ga", 0.333, 0.9997, 0.0482], ["Ga", 0.1666, 0.166, 0.047], ["Ga", 0.3332, 0.4966, 0.0488], ["Ga", 0.5031, 0.8364, 0.0489], ["Ga", 0.5007, 0.334, 0.0475], ["Ga", 0.6664, 0.6655, 0.047], ["Ga", 0.8361, 0.0008, 0.0473], ["Ga", 0.6672, 0.1677, 0.0476], ["Ga", 0.8329, 0.5008, 0.0473], ["Ga", 0.9995, 0.834, 0.0467], ["Ga", 0.999, 0.333, 0.0478], ["N", 0.0, 0.5, 0.0596], ["N", 0.1667, 0.8333, 0.0596], ["N", 0.0, 0.0, 0.0596], ["N", 0.1667, 0.3333, 0.0596], ["N", 0.3333, 0.6667, 0.0596], ["N", 0.3333, 0.1667, 0.0596], ["N", 0.5, 0.5, 0.0596], ["N", 0.6667, 0.8333, 0.0596], ["N", 0.5, 0.0, 0.0596], ["N", 0.6667, 0.3333, 0.0596], ["N", 0.8333, 0.6667, 0.0596], ["N", 0.8333, 0.1667, 0.0596], ["Ga", 0.0, 0.5, 0.0957], ["Ga", 0.1667, 0.8333, 0.0957], ["Ga", 0.0, 0.0, 0.0957], ["Ga", 0.1667, 0.3333, 0.0957], ["Ga", 0.3333, 0.6667, 0.0957], ["Ga", 0.3333, 0.1667, 0.0957], ["Ga", 0.5, 0.5, 0.0957], ["Ga", 0.6667, 0.8333, 0.0957], ["Ga", 0.5, 0.0, 0.0957], ["Ga", 0.6667, 0.3333, 0.0957], ["Ga", 0.8333, 0.6667, 0.0957], ["Ga", 0.8333, 0.1667, 0.0957], ["N", 0.1667, 0.6667, 0.1074], ["N", 0.3333, 1.0, 0.1074], ["N", 0.1667, 0.1667, 0.1074], ["N", 0.3333, 0.5, 0.1074], ["N", 0.5, 0.8333, 0.1074], ["N", 0.5, 0.3333, 0.1074], ["N", 0.6667, 0.6667, 0.1074], ["N", 0.8333, 1.0, 0.1074], ["N", 0.6667, 0.1667, 0.1074], ["N", 0.8333, 0.5, 0.1074], ["N", 0.0, 0.8333, 0.1074], ["N", 1.0, 0.3333, 0.1074], ["Ga", 0.1667, 0.6667, 0.1435], ["Ga", 0.3333, 1.0, 0.1435], ["Ga", 0.1667, 0.1667, 0.1435], ["Ga", 0.3333, 0.5, 0.1435], ["Ga", 0.5, 0.8333, 0.1435], ["Ga", 0.5, 0.3333, 0.1435], ["Ga", 0.6667, 0.6667, 0.1435], ["Ga", 0.8333, 1.0, 0.1435], ["Ga", 0.6667, 0.1667, 0.1435], ["Ga", 0.8333, 0.5, 0.1435], ["Ga", 0.0, 0.8333, 0.1435], ["Ga", 1.0, 0.3333, 0.1435], ["N", 0.0, 0.5, 0.1553], ["N", 0.1667, 0.8333, 0.1553], ["N", 0.0, 0.0, 0.1553], ["N", 0.1667, 0.3333, 0.1553], ["N", 0.3333, 0.6667, 0.1553], ["N", 0.3333, 0.1667, 0.1553], ["N", 0.5, 0.5, 0.1553], ["N", 0.6667, 0.8333, 0.1553], ["N", 0.5, 0.0, 0.1553], ["N", 0.6667, 0.3333, 0.1553], ["N", 0.8333, 0.6667, 0.1553], ["N", 0.8333, 0.1667, 0.1553], ["Ga", 0.0, 0.5, 0.1913], ["Ga", 0.1667, 0.8333, 0.1913], ["Ga", 0.0, 0.0, 0.1913], ["Ga", 0.1667, 0.3333, 0.1913], ["Ga", 0.3333, 0.6667, 0.1913], ["Ga", 0.3333, 0.1667, 0.1913], ["Ga", 0.5, 0.5, 0.1913], ["Ga", 0.6667, 0.8333, 0.1913], ["Ga", 0.5, 0.0, 0.1913], ["Ga", 0.6667, 0.3333, 0.1913], ["Ga", 0.8333, 0.6667, 0.1913], ["Ga", 0.8333, 0.1667, 0.1913], ["N", 0.1667, 0.6667, 0.2031], ["N", 0.3333, 1.0, 0.2031], ["N", 0.1667, 0.1667, 0.2031], ["N", 0.3333, 0.5, 0.2031], ["N", 0.5, 0.8333, 0.2031], ["N", 0.5, 0.3333, 0.2031], ["N", 0.6667, 0.6667, 0.2031], ["N", 0.8333, 1.0, 0.2031], ["N", 0.6667, 0.1667, 0.2031], ["N", 0.8333, 0.5, 0.2031], ["N", 0.0, 0.8333, 0.2031], ["N", 1.0, 0.3333, 0.2031], ["H", 0.3333, 1.0, 0.2219], ["H", 0.1667, 0.1667, 0.2219], ["H", 0.3333, 0.5, 0.2219], ["H", 0.5, 0.8333, 0.2219], ["H", 0.6667, 0.6667, 0.2219], ["H", 0.6667, 0.1667, 0.2219], ["H", 0.8333, 0.5, 0.2219], ["H", 0.0, 0.8333, 0.2219], ["H", 1.0, 0.3333, 0.2219], ["O", 0.6833, 0.5435, 0.6825], ["Ti", 0.976, 0.3254, 0.9527], ["Ti", 0.6847, 0.0442, 0.7806], ["Ba", 0.352, 0.9473, 0.7581], ["Ba", 0.7273, 0.4723, 0.5736], ["Ba", 0.575, 0.9959, 0.5696], ["O", 0.0129, 0.2758, 0.6607], ["O", 0.0749, 0.7875, 0.75], ["Ba", 0.496, 0.1395, 0.8278], ["Ba", 0.5945, 0.3798, 0.7774], ["Ba", 0.786, 0.0818, 0.6306], ["O", 0.7345, 0.2504, 0.6659], ["O", 0.6655, 0.3367, 0.9654], ["O", 0.7418, 0.9281, 0.6649], ["O", 0.8714, 0.7072, 0.5518], ["Ti", 0.5007, 0.4645, 0.6894], ["O", 0.8474, 0.0509, 0.7736], ["O", 0.5202, 0.4628, 0.5501], ["O", 0.4634, 0.5399, 0.7178], ["Ba", 0.3987, 0.8281, 0.6269], ["Ba", 0.7031, 0.7708, 0.7578], ["O", 0.3774, 0.1565, 0.9681], ["O", 0.4488, 0.3995, 0.6053], ["Ba", 0.2534, 0.583, 0.692], ["Ba", 0.1794, 0.5738, 0.8761], ["Ba", 0.9118, 0.6898, 0.706], ["O", 0.5711, 0.0949, 0.6113], ["O", 0.6522, 0.1322, 0.929], ["O", 0.3316, 0.7335, 0.5517], ["O", 0.2408, 0.5593, 0.7447], ["O", 0.5086, 0.0028, 0.9663], ["O", 0.6723, 0.0596, 0.8144], ["Ba", 0.7771, 0.2972, 0.8913], ["Ba", 0.2545, 0.2406, 0.9419], ["Ba", 0.1398, 0.1495, 0.7818], ["O", 0.1952, 0.9836, 0.5409], ["O", 0.7939, 0.543, 0.617], ["O", 0.3609, 0.8137, 0.6724], ["Ba", 0.0269, 0.3496, 0.5785], ["Ba", 0.9735, 0.3309, 0.7511], ["O", 0.8271, 0.6769, 0.9649], ["O", 0.6048, 0.0816, 0.8684], ["O", 0.6863, 0.1946, 0.7666], ["O", 0.9933, 0.5078, 0.6849], ["O", 0.946, 0.4636, 0.8583], ["Ba", 0.567, 0.2938, 0.6356], ["Ti", 0.5345, 0.1877, 0.9494], ["O", 0.3677, 0.1377, 0.7891], ["O", 0.4423, 0.2813, 0.6908], ["Ba", 0.2702, 0.6626, 0.9471], ["O", 0.4496, 0.4882, 0.9656], ["O", 0.2009, 0.7389, 0.9105], ["O", 0.5395, 0.8753, 0.7715], ["Ti", 0.1171, 0.9741, 0.6319], ["Ba", 0.9, 0.3112, 0.8187], ["O", 0.8369, 0.5057, 0.7455], ["Ba", 0.4485, 0.6093, 0.577], ["O", 0.1903, 0.56, 0.6112], ["O", 0.051, 0.0225, 0.9633], ["O", 0.8717, 0.2204, 0.7085], ["Ba", 0.3382, 0.2231, 0.5725], ["Ba", 0.5998, 0.9014, 0.7009], ["Ti", 0.9504, 0.6395, 0.7678], ["O", 0.4666, 0.2192, 0.9212], ["Ba", 0.9671, 0.0456, 0.6901], ["O", 0.6356, 0.8312, 0.6062], ["O", 0.5164, 0.1651, 0.5396], ["O", 0.6792, 0.3817, 0.8206], ["Ba", 0.3067, 0.0065, 0.6841], ["Ba", 0.242, 0.3514, 0.633], ["Ti", 0.6409, 0.9845, 0.948], ["O", 0.8286, 0.1562, 0.9655], ["O", 0.4202, 0.5161, 0.665], ["O", 0.1975, 0.8102, 0.9679], ["Ba", 0.6027, 0.8806, 0.8471], ["O", 0.1391, 0.3479, 0.9667], ["O", 0.0057, 0.3418, 0.9207], ["O", 0.5478, 0.8494, 0.9252], ["O", 0.4408, 0.5088, 0.7721], ["O", 0.1929, 0.3237, 0.5526], ["O", 0.1159, 0.3427, 0.8003], ["O", 0.8278, 0.1423, 0.5531], ["Ba", 0.6342, 0.6534, 0.9408], ["O", 0.9727, 0.4948, 0.5528], ["O", 0.8113, 0.8505, 0.7173], ["O", 0.4698, 0.0327, 0.7183], ["Ba", 0.0144, 0.6108, 0.6379], ["O", 0.2788, 0.1205, 0.6424], ["Ba", 0.4258, 0.9707, 0.9006], ["Ba", 0.6879, 0.6935, 0.6407], ["Ba", 0.0379, 0.8157, 0.9398], ["Ti", 0.3363, 0.467, 0.7444], ["O", 0.8311, 0.6745, 0.7859], ["Ba", 0.6529, 0.2772, 0.7143], ["Ti", 0.9044, 0.3174, 0.6796], ["O", 0.6669, 0.8571, 0.9675], ["O", 0.0253, 0.0489, 0.6148], ["O", 0.1574, 0.8575, 0.6141], ["O", 0.034, 0.8735, 0.6608], ["O", 0.3611, 0.7218, 0.8452], ["O", 0.1986, 0.2871, 0.7421], ["Ba", 0.2807, 0.5976, 0.7971], ["Ba", 0.1252, 0.7434, 0.5708], ["O", 0.0155, 0.5673, 0.792], ["Ba", 0.8585, 0.908, 0.5743], ["Ba", 0.873, 0.605, 0.8289], ["O", 0.6423, 0.8156, 0.5506], ["O", 0.9953, 0.4873, 0.9655]]}, "definitions": "The barrier for holes is the channel's valence edge less the insulator's, and that for electrons is the insulator's conduction edge less the channel's. By our own rule, the glass's valence edge passes over one filled level for every 20 anions, which in oxides usually puts it 0.2 to 0.7 eV under the highest, and with nitrogen can put it further. Its conduction edge passes over up to as many empty levels that are spread over fewer than ten atoms.", "run_times": ["r²SCAN and HSE06 on the channel's crystal (4 atoms): 11 s on 16 vCPUs (Intel Xeon).", "melt, quench and vibrations of the glass with PET-MAD, 6 runs (88 atoms): 567 to 1,671 s each on 4 vCPUs (AMD EPYC, Intel Xeon).", "r²SCAN relaxation of the glass in the DFT code, 6 runs (88 atoms): 471 to 1,022 s each on 16 vCPUs (Intel Xeon).", "levels of the glass in the DFT code, once with HSE06 and twice with dielectric-dependent PBE0, 6 runs (88 atoms): 453 to 738 s each on 16 vCPUs (Intel Xeon).", "melt and quench of the insulator on the channel with PET-MAD, 10 runs (276 atoms): 852 to 2,366 s each on 16 vCPUs (AMD EPYC).", "r²SCAN relaxation of the stack in the DFT code, 10 runs (366 atoms): 873 to 1,919 s each on 16 vCPUs (Intel Xeon)."]}